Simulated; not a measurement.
{"formula": "CuU2Si2O10(OH)2·6H2O", "space_group": "P-1", "property": "effective masses", "method": {"name": "r²SCAN without spin–orbit coupling or phonons, as the bare bands' conductivity masses, averaged over each edge's carriers at 300 K", "program": "The DFT code and BoltzTraP2 26.3.1"}, "notes": ["A carrier's mass is the harmonic mean over directions.", "The distance to the next band is the least at one k-point, among the states within 0.1 eV of the edge.", "A density-of-states mass is that of one band with both spins which would hold as many carriers.", "The moments are held in their order, which a real crystal may have lost at 300 K. Another order, even of nearly the same energy, can halve or double a heavy mass.", "Values are capped at 50 mₑ. A heavier mass is only rough, and the interpolation's noise can make it far too light.", "In reality an actinide's 5f bands are much changed by spin–orbit coupling and by correlation, which are left out, so the figures for any edge that is made of them are only a rough guide.", "Coordinates of k are in the reciprocal axes of the conventional cell.", "The remaining notes are on the crystal's structure and ground state.", "r²SCAN can choose the wrong magnetic order, or give one to a crystal that really has none."], "caution": "Some of these results are doubtful; see the notes after them.", "structure": {"cell": {"a": 6.641, "b": 7.055, "c": 9.293, "alpha": 69.67, "beta": 71.1, "gamma": 88.77}, "sites": [["Cu", "1a", 0, 0, 0], ["U", "2i", 0.3587, 0.2439, 0.5228], ["H", "2i", 0.0388, 0.7156, 0.8854], ["H", "2i", 0.12, 0.913, 0.2447], ["H", "2i", 0.2133, 0.7113, 0.9707], ["H", "2i", 0.1724, 0.3409, 0.2476], ["H", "2i", 0.3002, 0.8754, 0.1], ["H", "2i", 0.4061, 0.2065, 0.0233], ["H", "2i", 0.4728, 0.5983, 0.1279], ["Si", "2i", 0.141, 0.7374, 0.5511], ["O", "2i", 0.0011, 0.2126, 0.567], ["O", "2i", 0.0673, 0.7397, 0.9766], ["O", "2i", 0.022, 0.3271, 0.2588], ["O", "2i", 0.1988, 0.976, 0.1234], ["O", "2i", 0.3033, 0.566, 0.5275], ["O", "2i", 0.313, 0.9221, 0.516], ["O", "2i", 0.3011, 0.1435, 0.741], ["O", "2i", 0.4112, 0.35, 0.3029], ["O", "2i", 0.4552, 0.7141, 0.0392]], "relaxed_in": "r²SCAN", "starting_structure": "a calculated one from the Open Quantum Materials Database"}, "values": {"electron_mass_mₑ": 29, "electron_masses_by_direction_mₑ": {"along b": 9.9, "at 20° from the normal to the ab plane": "over 50", "normal to the bc plane": "over 50"}, "electron_density_of_states_mass_mₑ": 11, "effective_density_of_conduction_states_at_300_K_per_cm3": 9.2e+20, "conduction_bottom_at": "zone-boundary point k = (0.5, 0, 0.5)", "distance_to_the_next_conduction_band_of_its_spin_eV": 0.2, "distance_to_the_conduction_bottom_of_the_other_spin_eV": 0.23, "hole_mass_mₑ": "over 50", "hole_masses_by_direction_mₑ": {"at 3° from b": "over 50", "at 16° from [10−1]": "over 50", "at 23° from [101]": "over 50"}, "hole_density_of_states_mass_mₑ": 15, "effective_density_of_valence_states_at_300_K_per_cm3": 1.5e+21, "valence_top_at": "near k = (−0.31, 0.39, 0.4)", "distance_to_the_next_valence_band_of_its_spin_eV": 0.36, "distance_to_the_valence_top_of_the_other_spin_eV": 0.39}, "ground_state": {"method": "r²SCAN", "program": "dft", "energy_above_hull_meV_per_atom": 7, "magnetic_order": "ferromagnetic", "kind_of_order_is_decided_in_this_method": false}, "notes_on_the_results": {"notes": ["Electrons, whose edge lies at the zone-boundary point k = (0.5, 0, 0.5): 9.93 mₑ along b, 310 at 20° from the normal to the ab plane and 2900 normal to the bc plane, with a harmonic mean of 28.8. Their density-of-states mass, that of one band with both spins which would hold as many carriers as all their valleys do, is 11.0 mₑ. At the edge's own wavevector, the next band of its spin lies 0.23 eV higher. Among the states within 0.1 eV of the edge, that vertical distance falls to about 0.20 eV. The other spin's edge lies about 0.23 eV higher.", "Holes, whose edge lies at a point near k = (−0.31, 0.39, 0.4): 52 mₑ at 3° from b, 73 at 16° from [10−1] and 1700 at 23° from [101], with a harmonic mean of 89. Their density-of-states mass, that of one band with both spins which would hold as many carriers as all their valleys do, is 15.1 mₑ. At the edge's own wavevector, the next band of its spin lies 0.68 eV lower. Among the states within 0.1 eV of the edge, that vertical distance falls to about 0.36 eV. The other spin's edge lies about 0.39 eV lower.", "HSE06 puts the conduction bottom at zone-boundary point k = (0.5, 0, 0), so the electrons' masses may differ from these.", "HSE06 puts the valence top at zone-boundary point k = (0.5, 0, 0), so the holes' masses may differ from these.", "The gap of these bands, 1.89 eV, is well under HSE06's, 4.14, but HSE06 can overstate the gaps of such compounds, so either may be the nearer.", "The remaining notes are on the crystal's structure and ground state.", "The magnetic order is undecided, since the lowest states are too close to rank with confidence.", "Without a U, the gap in r²SCAN of a compound with moments on an open d shell can be several times too narrow."], "on_the_method": {"known_error": "We have no test on magnets or on bands as narrow as its electrons' and holes', whose masses depend strongly on the functional, and whose real carriers often hop as small polarons."}}, "run_times": {"this_property": ["r²SCAN single point with band energies, 5 runs (37 atoms, 120 k-points, spin-polarised): from 72 s (bands at 91 k-points) to 1.8 min (bands at 320 k-points) on 16 vCPUs (Intel Xeon), summing to 7.0 min.", "BoltzTraP2, band interpolation and Boltzmann transport (37 atoms, 13 bands, 179 irreducible k-points): 5 s on 4 vCPUs (AMD EPYC).", "Together these used 1.9 vCPU-hours."]}}